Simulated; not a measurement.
{"material": "amorphous La₄₀Al₃₈Ge₂₂ oxide", "family": "optical oxide films and glasses", "design": {"base": "Ge", "second": "La", "second_percent": 40, "third": "Al", "third_percent": 38, "fourth": null, "fourth_percent": 0}, "nominal_atomic_percent": {"Al": 14.56, "Ge": 8.43, "La": 15.33, "O": 61.69}, "method": "One cell of this glass, which learned potentials quenched from the melt and DFT then relaxed. One cell's values scatter about the glass's. Springs kept the hot anions from pairing. So fast a quench leaves more disorder than a real glass has, and the composition may really crystallise or unmix. VASP then calculated the cells in r²SCAN+rVV10 at one k-point, without spin. A cell counts as relaxed if no force is over 0.15 eV/Å. A learned potential proposes how the ions follow a strain or a field, and directions in which it slides are pinned. That can leave one cell's modulus a fifth too high. The moduli are Voigt's averages, an upper bound. Neighbours are counted within 1.32 times the cation's usual distance to its three nearest anions, and their means are over the cations. The mean bond length averages each kind of bond's median. The formation energy is from the elements' crystals and molecules, whose runs had their own cutoff and k-meshes, with no correction. The electrons' responses are plain r²SCAN's. The spectrum is of independent electrons on a finer mesh, with the empty bands raised by HSE06's shift. Tauc's line is fitted where α is 30,000 to 200,000 per cm, and no gap is given where it ends well below the cells' lowest transitions. The index is at 633 nm, from ε∞ in a finite field, with that spectrum's dispersion.", "check_against_measurements": {"summary": "Against measurements on dense films and bulk glasses of oxides and oxynitrides, this method's mean error, and its root-mean-square error in a change, were: density 1% low and 5% (45 cases); Young's modulus 18% low and 21% (29 cases); index 1% high and 3% (34 cases); dielectric constant κ 3% low and 37% (76 cases); Tauc gap 13% low and 23% (31 cases, and 1 with no value). Over amorphous materials of all sorts, they were 1% high and 2% for 50 bond lengths, and 1% high and 13% for 53 coordination numbers. No formation energy or thermal conductivity was compared.", "properties": {"density": {"bar": "met", "least_change_taken_as_resolved": "12%"}, "Young's modulus": {"bar": "missed, with an error in a change of 21% (23% among films), against a bar of 11% and 64% for predicting no change", "least_change_taken_as_resolved": "26%"}, "refractive index": {"bar": "missed, with an error in a change of 4.1% among films, against a bar of 3.5% and 19% for predicting no change", "least_change_taken_as_resolved": "7%"}, "dielectric constant κ": {"bar": "missed, with an error in a change of 37% (45% among films), against a bar of 15% and 90% for predicting no change", "least_change_taken_as_resolved": "57%"}, "Tauc gap": {"bar": "missed, with an error in a change of 23%, against a bar of 9% and 39% for predicting no change", "least_change_taken_as_resolved": "26%"}, "mean bond length": {"bar": "missed, with an error in a change of 2.7% among films, against a bar of 2% and 22% for predicting no change", "least_change_taken_as_resolved": "4%"}, "mean coordination number": {"bar": "missed, with an error in a change of 13% (15% among films), against a bar of 10% and 69% for predicting no change", "least_change_taken_as_resolved": "17%"}}}, "atoms_in_the_cell": {"Al": 15, "Ge": 8, "La": 15, "O": 61}, "density_g_per_cm3": 4.67, "youngs_modulus_gpa": 76.143, "mean_coordination": 5.316, "mean_bond_length_angstrom": 2.161, "formation_energy_ev_per_atom": -3.101, "static_dielectric_constant": 12.91, "refractive_index": 1.82, "tauc_gap_ev": 5.545, "bulk_modulus_gpa": 64.741, "shear_modulus_gpa": 29.196, "electronic_dielectric_constant": 3.241, "hse06_gap_between_levels_at_gamma_ev": 4.951, "failures": [], "structure_from_the_learned_potential": {"cubic_cell_side_angstrom": 11.303, "positions_angstrom": {"Al": [[9.303, 8.824, 3.312], [9.906, 6.12, 1.595], [1.89, 1.678, 7.028], [3.414, 6.786, 8.912], [3.822, 8.74, 0.996], [6.408, 9.558, 4.528], [6.676, 7.684, 10.338], [4.871, 10.349, 10.048], [9.413, 8.708, 0.092], [11.278, 10.325, 1.868], [4.757, 5.921, 11.284], [8.137, 3.228, 1.075], [0.617, 4.45, 7.257], [2.922, 3.709, 10.095], [6.884, 1.4, 10.15]], "Ge": [[10.804, 1.974, 2.523], [3.326, 8.712, 3.893], [6.67, 4.242, 5.443], [9.385, 10.968, 9.381], [4.509, 1.477, 8.336], [0.741, 7.262, 3.354], [5.335, 3.384, 2.86], [10.653, 2.358, 5.535]], "La": [[6.521, 6.92, 2.511], [3.761, 4.304, 6.871], [2.532, 4.6, 1.873], [9.288, 8.445, 7.087], [7.475, 0.652, 6.215], [1.368, 10.225, 9.313], [6.055, 7.496, 7.319], [2.91, 0.778, 1.039], [0.475, 6.191, 10.044], [1.594, 7.377, 6.57], [11.274, 2.534, 10.632], [9.521, 5.343, 4.708], [7.061, 10.616, 1.448], [0.367, 10.601, 5.437], [8.451, 4.801, 8.413]], "O": [[2.494, 7.093, 3.618], [0.302, 5.95, 2.248], [5.019, 8.411, 4.274], [0.972, 2.519, 1.787], [4.964, 6.638, 9.66], [1.034, 1.865, 5.474], [10.108, 9.418, 9.947], [10.32, 3.0, 3.897], [10.439, 3.793, 6.513], [11.244, 6.974, 4.858], [9.194, 7.091, 2.887], [4.905, 5.066, 2.526], [5.486, 9.031, 1.418], [1.478, 0.075, 7.412], [3.566, 7.008, 0.785], [5.61, 0.416, 10.99], [0.878, 10.893, 0.535], [6.305, 1.382, 8.41], [3.674, 1.792, 6.794], [1.426, 4.404, 11.102], [8.185, 0.235, 10.521], [1.787, 4.974, 6.053], [11.102, 0.321, 3.069], [3.89, 2.517, 2.386], [2.36, 2.01, 10.584], [7.538, 2.915, 10.73], [0.139, 9.086, 7.26], [11.297, 6.012, 7.808], [6.026, 5.051, 6.87], [3.026, 9.554, 2.393], [3.833, 6.882, 7.188], [6.415, 6.386, 0.319], [7.713, 8.691, 0.104], [5.319, 3.356, 4.69], [7.226, 5.369, 4.234], [7.525, 9.022, 3.259], [9.771, 0.928, 5.824], [4.251, 3.062, 9.003], [8.946, 4.718, 1.512], [2.073, 7.879, 9.118], [2.685, 5.186, 8.974], [6.967, 9.259, 6.149], [5.833, 9.04, 9.449], [6.839, 2.783, 2.213], [10.224, 4.36, 9.695], [0.252, 8.888, 2.914], [10.171, 7.159, 0.236], [9.526, 2.033, 1.315], [1.376, 3.042, 8.026], [2.411, 9.322, 5.211], [9.682, 9.385, 4.916], [3.95, 11.21, 8.811], [8.592, 6.26, 6.535], [10.785, 0.672, 9.312], [7.692, 6.999, 9.013], [7.887, 3.162, 6.04], [9.603, 9.713, 1.617], [8.613, 10.639, 7.873], [4.009, 4.367, 0.048], [3.454, 9.885, 11.015], [6.421, 11.262, 4.27]]}}, "structure_relaxed_by_dft": {"cubic_cell_side_angstrom": 11.288, "positions_angstrom": {"Al": [[9.308, 8.809, 3.308], [9.901, 6.103, 1.583], [1.886, 1.698, 7.019], [3.418, 6.792, 8.915], [3.8, 8.719, 0.974], [6.395, 9.533, 4.491], [6.671, 7.657, 10.335], [4.866, 10.337, 10.041], [9.403, 8.696, 0.098], [11.257, 10.327, 1.863], [4.747, 5.896, 11.268], [8.127, 3.221, 1.058], [0.604, 4.469, 7.271], [2.921, 3.699, 10.084], [6.858, 1.402, 10.149]], "Ge": [[10.794, 1.986, 2.524], [3.317, 8.701, 3.87], [6.674, 4.213, 5.44], [9.352, 10.958, 9.375], [4.506, 1.481, 8.32], [0.739, 7.26, 3.345], [5.331, 3.362, 2.857], [10.626, 2.37, 5.543]], "La": [[6.541, 6.884, 2.496], [3.757, 4.318, 6.877], [2.531, 4.592, 1.885], [9.3, 8.42, 7.1], [7.46, 0.621, 6.174], [1.364, 10.224, 9.307], [6.059, 7.495, 7.314], [2.921, 0.78, 1.043], [0.495, 6.187, 10.041], [1.606, 7.384, 6.572], [11.265, 2.522, 10.621], [9.528, 5.347, 4.7], [7.049, 10.602, 1.471], [0.354, 10.605, 5.442], [8.44, 4.776, 8.396]], "O": [[2.494, 7.077, 3.596], [0.304, 5.923, 2.256], [5.01, 8.39, 4.244], [0.985, 2.529, 1.797], [4.97, 6.629, 9.65], [1.027, 1.886, 5.468], [10.089, 9.413, 9.94], [10.286, 3.007, 3.9], [10.417, 3.81, 6.522], [11.237, 6.98, 4.862], [9.205, 7.076, 2.88], [4.9, 5.052, 2.537], [5.462, 9.017, 1.397], [1.482, 0.097, 7.408], [3.537, 6.987, 0.752], [5.58, 0.428, 11.002], [0.867, 10.902, 0.525], [6.305, 1.371, 8.404], [3.668, 1.809, 6.779], [1.435, 4.397, 11.084], [8.152, 0.226, 10.53], [1.776, 4.987, 6.059], [11.085, 0.327, 3.076], [3.872, 2.502, 2.398], [2.362, 1.996, 10.557], [7.547, 2.915, 10.691], [0.152, 9.092, 7.266], [11.265, 6.04, 7.807], [6.015, 5.053, 6.844], [3.003, 9.543, 2.367], [3.842, 6.885, 7.19], [6.405, 6.345, 0.316], [7.708, 8.632, 0.136], [5.332, 3.313, 4.687], [7.239, 5.315, 4.206], [7.526, 8.973, 3.254], [9.748, 0.934, 5.835], [4.255, 3.071, 8.992], [8.923, 4.714, 1.506], [2.07, 7.878, 9.115], [2.684, 5.193, 8.972], [6.924, 9.271, 6.127], [5.842, 9.032, 9.458], [6.815, 2.745, 2.166], [10.227, 4.348, 9.671], [0.234, 8.881, 2.9], [10.193, 7.161, 0.242], [9.519, 2.036, 1.307], [1.377, 3.059, 8.025], [2.39, 9.31, 5.188], [9.661, 9.38, 4.918], [3.952, 11.195, 8.794], [8.561, 6.261, 6.51], [10.741, 0.695, 9.282], [7.695, 6.981, 9.008], [7.875, 3.135, 6.085], [9.581, 9.713, 1.618], [8.581, 10.612, 7.865], [4.013, 4.338, 0.055], [3.434, 9.874, 10.985], [6.44, 11.233, 4.174]]}}, "run_times": ["melt and quench on the learned potential PET-MAD-S 1.6 (with VASP's single points, to correct its pressure), 6 runs (99 to 102 atoms): 7,802 to 11,258 s each on 4 vCPUs (AMD EPYC).", "r²SCAN+rVV10 relaxation in VASP, 6 runs (99 to 102 atoms): 672 to 7,399 s each on 16 vCPUs (AMD EPYC).", "r²SCAN response to a field in VASP, 4 runs (99 to 102 atoms): 1,150 to 3,312 s each on 16 vCPUs (AMD EPYC, Intel Xeon).", "r²SCAN+rVV10 force constants in VASP, 4 runs (99 to 102 atoms): 1,756 to 2,654 s each on 16 vCPUs (AMD EPYC).", "r²SCAN+rVV10 elastic constants in VASP, 6 runs (99 to 102 atoms): 2,235 to 8,581 s each on 16 vCPUs (AMD EPYC, Intel Xeon).", "HSE06 levels in VASP, 4 runs (99 to 102 atoms): 271 to 465 s each on 16 vCPUs (AMD EPYC, Intel Xeon).", "r²SCAN optical spectrum in VASP, 4 runs (99 to 102 atoms): 758 to 1,838 s each on 16 vCPUs (AMD EPYC, Intel Xeon)."]}